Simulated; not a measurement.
{"formula": "RuGa2", "space_group": "Fddd", "property": "Raman spectrum", "method": {"name": "harmonic modes at Γ, from force constants, Born charges and Raman tensors by perturbation theory in r²SCAN, with Placzek's formula for a powder's areas at 532 nm and 300 K, off resonance", "program": "The DFT code, with our own scripts for the modes, their symmetries and their areas", "known_error": "In our tests on 40 insulators, half of 110 measured Raman lines were met within 1.4%, and nine in ten within 7%."}, "notes": ["Strongest means of largest area. Widths aren't calculated, and a narrow line may stand taller.", "The remaining notes are on the crystal's structure and ground state.", "In an intermetallic compound, boride, carbide or silicide of a transition metal, the gap in r²SCAN can be too wide as well as too narrow."], "caution": "Some of these results are doubtful; see the notes after them.", "values": {"lines_allowed_by_symmetry": 9, "strongest_line_cm-1": null, "strongest_line_percent_of_area": null, "strongest_line_efficiency_1e-9_per_cm_per_sr": null, "total_efficiency_1e-9_per_cm_per_sr": null, "lines": [{"frequency_cm-1": 128, "symmetry": "B2g", "area_percent_of_strongest": null, "kinetic_energy_and_motion": "Ga 100%"}, {"frequency_cm-1": 138, "symmetry": "B3g", "area_percent_of_strongest": null, "kinetic_energy_and_motion": "Ga 86%"}, {"frequency_cm-1": 181, "symmetry": "B1g", "area_percent_of_strongest": null, "kinetic_energy_and_motion": "Ga 51%, Ru 49%"}, {"frequency_cm-1": 182, "symmetry": "Ag", "area_percent_of_strongest": null, "kinetic_energy_and_motion": "Ga 100%"}, {"frequency_cm-1": 183, "symmetry": "B3g", "area_percent_of_strongest": null, "kinetic_energy_and_motion": "Ru 81%, Ga 19%"}, {"frequency_cm-1": 224, "symmetry": "B2g", "area_percent_of_strongest": null, "kinetic_energy_and_motion": "Ru 100%"}, {"frequency_cm-1": 248, "symmetry": "B3g", "area_percent_of_strongest": null, "kinetic_energy_and_motion": "Ga 95%"}, {"frequency_cm-1": 248, "symmetry": "B1g", "area_percent_of_strongest": null, "kinetic_energy_and_motion": "Ga 73%, Ru 27%"}, {"frequency_cm-1": 292, "symmetry": "B1g", "area_percent_of_strongest": null, "kinetic_energy_and_motion": "Ga 76%, Ru 24%"}], "optical_modes_by_where_symmetry_allows_them": {"Raman": "Ag + 3B1g + 2B2g + 3B3g", "infrared": "2B1u + B2u + 2B3u", "neither Raman nor infrared": "Au"}, "mean_electronic_permittivity": 24.88}, "structure": {"origin_choice": 2, "cell": {"a": 4.726, "b": 8.186, "c": 8.682}, "sites": [["Ru", "8a", 0.125, 0.125, 0.125], ["Ga", "16f", 0.125, 0.4556, 0.125]], "relaxed_in": "r²SCAN", "starting_structure": "a calculated one from the Materials Project"}, "ground_state": {"method": "r²SCAN", "program": "dft", "energy_above_hull_meV_per_atom": 0, "magnetic_order": "none"}, "notes_on_the_results": {"notes": ["In r²SCAN the crystal has almost no gap, so any laser would be in resonance. So the lines' areas are unsettled, and nothing that rests on them counts as a value.", "By the unsettled areas, the line of largest area, at 183 cm⁻¹ and of symmetry B3g, has an efficiency of 4950 × 10⁻⁹ per cm and steradian, and 44% of the area of all the lines. Together, they have 11265 × 10⁻⁹ per cm and steradian.", "A spectrum might not resolve the strongest and the line at 181.8 cm⁻¹. As one line, they would have an efficiency of 7203 × 10⁻⁹ per cm and steradian, but only vibrations that symmetry makes equal count as one line here.", "In the vibration at 183 cm⁻¹, with the largest move of an atom taken as 0.1 Å, the first-order changes of length include −0.06 to +0.06 Å for Ru–Ga (2.56 to 2.74 Å long, and changing most at 2.56).", "With a least direct gap of only 1.13 eV in r²SCAN, the Raman strengths are rough, and in our test a gap of 1.2 eV gave ZnO the wrong strongest line. They grow fast as a gap narrows, so any error in the gap shows in them, and a laser of 2.33 eV that is near the real gap, or above it, gives other strengths, by resonance.", "A separate calculation of its harmonic spectrum, by frozen waves, found no imaginary mode at its own wavevectors."]}, "run_times": {"this_property": ["r²SCAN DFPT Γ-point phonons, permittivity and Born charges with their ground state (6 atoms, 256 k-points, 11×11×11 k-mesh for the density and further k-points of its own for the field's response): 62 s on 16 vCPUs (AMD EPYC).", "r²SCAN DFPT Raman tensors and χ⁽²⁾ with their ground state (6 atoms, 5×5×5 k-mesh, 8×8×8 k-mesh for the density and further k-points of its own for the field's response): 3.7 min on 16 vCPUs (AMD EPYC).", "Together these used 75 vCPU-minutes."]}}